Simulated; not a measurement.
{"material": "amorphous SiO₂/largely crystalline HfO₂ with an oxide layer of 50% La and 50% Na", "family": "dipole layers between amorphous silica and largely crystalline hafnia", "design": {"dopant": "Na", "codopant": "La", "share": 50}, "added_cations_1e14_per_cm2": {"La": 3.63, "Na": 3.63}, "method": "Learned potentials made this structure. NEP89 quenched the two films, and PET-MAD relaxed them, and then, with every mass set to 25 u, melted the middle of the stack at 5000 K, held it at 3200 K for 4.5 ps, cooled it to 1400 K in 9 ps and then to 100 K, and relaxed it. r²SCAN at 500 eV (PAW, Γ point, dipole correction) then relaxed it for up to 12 steps, towards 0.12 eV/Å. Atoms tagged 0 stayed where the potentials put them, and those tagged 2 moved as one body. The undoped stacks' and crystalline oxides' values were calculated beforehand in the DFT code, with the same PAW files. A threshold shift is the vacuum step of a blank, which is the same stack with a layer of HfO₂, less this stack's.", "check_against_measurements": "This method missed its check: for six elements, differences between mean shifts were 0.32 V off, where 0.25 was allowed and predicting no change gives 0.44. That supports a large change's direction, and not its size. The other quantities are unchecked. No measured shift was compared for Na.", "limits": "There is no silicon channel, gate metal or fixed charge, and the layer was put at the interface by hand. The potentials have no explicit long-range electrostatics. PET-MAD's energies favour large dipoles more than r²SCAN's do, so it probably exaggerates differences between layers. The slab's free faces can set its gap. The melt's height is fixed by an assumed volume for each oxide, which the added thickness mostly repeats.", "note": "This is one small glass. Its step scatters from glass to glass by 0.6 to 1.2 V, depending on the layer, so only the mean of many is a prediction. A state's shares are as the DFT code divides it among the atoms, and another division would give other shares.", "zero_of_the_shifts": "The blank only adds HfO₂ to HfO₂, which should shift nothing, yet its vacuum step lies 0.26 ± 0.05 V from that of the stack with no layer, for an unknown cause. So the zero of these shifts is unsure by about that much, and those from the blank were mostly more negative than the measured ones.", "threshold_shift_of_all_cells_V": {"mean": -1.167, "standard_error": 0.083, "cells": 125, "mean_from_the_stack_with_no_layer": -0.897}, "r2SCAN": {"vacuum_step_hafnia_less_silica_eV": -0.202, "slab_gap_eV": 4.068, "highest_filled_state_shares": {"O": 0.95, "Si": 0.0, "Hf": 0.05, "La": 0.0, "Na": 0.0}, "lowest_empty_state_shares": {"O": 0.58, "Si": 0.16, "Hf": 0.01, "La": 0.12, "Na": 0.13}, "threshold_shift_V": -1.488, "largest_force_left_eV_per_angstrom": 0.434, "dopants": {"La": {"effective_coordination_number": 4.67, "oxygen_bond_angstrom": 2.395, "share_of_its_oxygens_on_Si": 0.59, "share_of_its_oxygens_on_Hf": 0.53}, "Na": {"effective_coordination_number": 4.73, "oxygen_bond_angstrom": 2.353, "share_of_its_oxygens_on_Si": 0.7, "share_of_its_oxygens_on_Hf": 0.3}}, "Si_O_Si_bridges": 43, "oxygens_on_one_Si": 11, "O_O_bonds": 0}, "structure_from_the_learned_potentials": {"cell_angstrom": [10.5, 10.5, 29.0], "elements": "O O O O O O O O O Si O O Si Si O Si Si Si O O O O O O O Si O O O O O Si O O O O O O O O O O Si Si Si O Si O O O Si O O O Si Si O O Si Si Si O Si O Si Si O O Si O Si Si O Hf O O O O O O O Hf Hf O O O Hf Hf O Hf O O O Hf Hf O Hf O O O Hf O O O O O O Hf O O O O Hf O O Hf O Hf Hf O O O O Hf O Hf O O O O O Hf O Hf Hf O Hf Hf O Hf O Hf O O La O La Na O O La Na La O O Na O Na O O", "tags": "1001000100101011101011011101100011011110001100100000001011101111101100002221211212211121211222111111121212112122211111221221121112222212212221221111111111111111", "positions_angstrom": [[1.942, 0.395, 10.593], [7.977, 2.748, 7.006], [0.426, 9.484, 7.588], [8.577, 8.43, 12.094], [2.584, 2.646, 5.879], [4.185, 0.449, 6.34], [9.515, 9.741, 5.402], [1.763, 5.819, 10.042], [2.039, 4.202, 7.905], [7.746, 1.691, 8.202], [9.275, 8.098, 17.736], [6.371, 1.012, 7.745], [2.356, 1.64, 9.656], [0.568, 9.525, 5.962], [2.739, 3.158, 12.25], [5.384, 5.472, 9.752], [1.304, 6.156, 11.529], [9.56, 9.828, 8.376], [5.549, 1.614, 11.566], [1.297, 8.131, 5.465], [8.643, 6.457, 10.131], [4.081, 8.866, 10.735], [8.597, 4.931, 5.765], [6.491, 9.815, 10.302], [7.531, 1.849, 9.823], [1.197, 3.255, 11.704], [0.085, 3.268, 6.377], [5.573, 8.85, 16.054], [5.065, 4.521, 11.07], [8.351, 9.051, 7.621], [9.152, 0.88, 8.206], [5.559, 10.349, 6.998], [3.878, 0.344, 13.864], [0.273, 7.396, 11.396], [2.138, 6.81, 7.64], [7.846, 0.526, 12.067], [9.587, 9.17, 9.864], [4.885, 3.189, 13.249], [0.64, 4.763, 12.007], [9.245, 4.48, 8.349], [2.243, 1.184, 8.031], [7.773, 6.522, 7.716], [9.327, 7.808, 10.789], [2.625, 6.804, 14.183], [9.147, 3.828, 6.84], [1.614, 5.299, 5.582], [4.411, 2.983, 11.607], [8.038, 7.598, 5.379], [1.598, 0.23, 5.629], [6.657, 4.666, 8.975], [1.607, 3.85, 6.387], [4.051, 5.562, 8.898], [10.165, 6.702, 6.745], [6.602, 9.758, 5.858], [6.757, 0.816, 10.86], [1.216, 6.734, 6.305], [8.888, 1.996, 14.547], [4.25, 7.219, 14.301], [5.334, 8.727, 9.772], [2.69, 1.112, 6.462], [5.183, 7.301, 15.649], [1.823, 8.147, 14.511], [8.591, 9.842, 12.964], [5.825, 7.085, 9.923], [10.286, 1.527, 13.963], [8.066, 5.465, 8.896], [3.746, 2.405, 10.095], [7.776, 9.555, 14.298], [8.619, 6.443, 6.343], [5.19, 9.317, 8.23], [2.451, 5.576, 8.653], [8.099, 9.102, 6.009], [5.506, 3.93, 21.804], [4.036, 7.431, 23.191], [2.741, 2.184, 23.566], [6.768, 7.403, 18.011], [5.183, 9.18, 23.617], [6.899, 5.656, 19.95], [9.663, 0.46, 17.992], [8.036, 3.932, 21.614], [6.911, 3.97, 17.894], [6.623, 5.68, 22.094], [1.372, 2.183, 22.091], [1.639, 2.164, 19.929], [4.446, 6.667, 16.952], [4.361, 3.956, 17.896], [1.373, 9.182, 22.089], [0.268, 5.532, 17.845], [10.434, 2.18, 23.618], [3.074, 0.378, 19.422], [6.862, 9.242, 19.88], [2.742, 9.185, 23.564], [2.74, 5.686, 23.565], [4.036, 0.43, 23.194], [8.243, 3.918, 19.453], [5.231, 2.247, 15.993], [2.979, 3.936, 19.43], [4.1, 8.902, 19.254], [9.612, 3.686, 17.875], [4.117, 2.158, 19.601], [5.71, 9.334, 18.054], [2.786, 7.432, 21.606], [1.669, 9.178, 19.992], [5.181, 5.68, 23.616], [0.182, 2.324, 12.539], [7.991, 5.683, 23.57], [1.133, 1.606, 14.874], [5.522, 2.205, 18.017], [0.256, 3.933, 21.804], [6.917, 0.478, 17.898], [0.257, 7.433, 21.804], [10.435, 9.182, 23.617], [9.287, 7.432, 23.196], [1.154, 2.759, 10.14], [6.884, 2.213, 19.866], [5.613, 5.582, 18.243], [9.429, 2.187, 19.85], [0.27, 9.26, 18.462], [4.035, 3.93, 23.194], [8.036, 0.432, 21.612], [9.425, 9.226, 19.942], [7.992, 2.184, 23.571], [8.038, 7.431, 21.612], [0.327, 2.13, 18.382], [1.614, 5.597, 19.924], [6.624, 2.182, 22.096], [1.652, 0.361, 17.973], [4.386, 0.418, 17.839], [4.132, 5.8, 19.594], [2.786, 0.432, 21.608], [5.508, 0.432, 21.804], [9.289, 0.43, 23.195], [0.258, 0.432, 21.8], [1.371, 5.684, 22.09], [2.776, 7.339, 19.51], [5.183, 2.181, 23.621], [6.624, 9.182, 22.094], [8.22, 0.492, 19.501], [5.51, 7.431, 21.803], [9.286, 3.931, 23.198], [7.992, 9.184, 23.569], [8.2, 7.51, 19.472], [2.784, 3.932, 21.61], [10.433, 5.682, 23.619], [5.996, 1.021, 14.246], [10.098, 10.449, 13.24], [8.428, 7.612, 15.702], [2.535, 10.112, 15.728], [2.497, 6.672, 12.485], [9.803, 5.849, 16.191], [2.694, 9.588, 12.376], [10.05, 1.017, 10.797], [3.118, 3.084, 14.847], [9.361, 5.792, 19.29], [6.515, 6.432, 15.265], [8.535, 3.789, 15.884], [1.37, 7.439, 18.028], [5.475, 5.459, 13.236], [2.47, 5.317, 14.778], [1.61, 3.856, 17.877]]}, "structure_after_r2SCAN": {"cell_angstrom": [10.5, 10.5, 29.0], "elements": "O O O O O O O O O Si O O Si Si O Si Si Si O O O O O O O Si O O O O O Si O O O O O O O O O O Si Si Si O Si O O O Si O O O Si Si O O Si Si Si O Si O Si Si O O Si O Si Si O Hf O O O O O O O Hf Hf O O O Hf Hf O Hf O O O Hf Hf O Hf O O O Hf O O O O O O Hf O O O O Hf O O Hf O Hf Hf O O O O Hf O Hf O O O O O Hf O Hf Hf O Hf Hf O Hf O Hf O O La O La Na O O La Na La O O Na O Na O O", "tags": "1001000100101011101011011101100011011110001100100000001011101111101100002221211212211121211222111111121212112122211111221221121112222212212221221111111111111111", "positions_angstrom": [[1.749, 0.314, 10.482], [7.977, 2.748, 7.006], [0.426, 9.484, 7.588], [8.554, 8.39, 12.084], [2.584, 2.646, 5.879], [4.185, 0.449, 6.34], [9.515, 9.741, 5.402], [1.75, 5.763, 10.042], [2.039, 4.202, 7.905], [7.746, 1.691, 8.202], [9.295, 7.944, 16.98], [6.371, 1.012, 7.745], [2.251, 1.584, 9.646], [0.568, 9.525, 5.962], [2.644, 3.379, 12.134], [5.385, 5.464, 9.741], [1.1, 6.03, 11.463], [9.56, 9.828, 8.376], [5.561, 1.63, 11.483], [1.297, 8.131, 5.465], [8.6, 6.449, 10.129], [4.004, 8.769, 10.662], [8.597, 4.931, 5.765], [6.431, 9.793, 10.308], [7.532, 1.87, 9.8], [1.108, 3.241, 11.657], [0.085, 3.268, 6.377], [5.48, 8.64, 15.51], [5.032, 4.478, 11.011], [8.351, 9.051, 7.621], [9.152, 0.88, 8.206], [5.559, 10.349, 6.998], [3.703, 0.215, 13.554], [0.228, 7.376, 11.298], [2.138, 6.81, 7.64], [7.9, 0.489, 11.922], [9.54, 9.174, 9.858], [4.748, 3.134, 13.165], [0.32, 4.667, 11.816], [9.245, 4.48, 8.349], [2.243, 1.184, 8.031], [7.773, 6.522, 7.716], [9.274, 7.809, 10.754], [2.231, 6.752, 14.189], [9.147, 3.828, 6.84], [1.614, 5.299, 5.582], [4.312, 2.979, 11.559], [8.038, 7.598, 5.379], [1.598, 0.23, 5.629], [6.657, 4.666, 8.975], [1.607, 3.85, 6.387], [4.051, 5.562, 8.898], [10.165, 6.702, 6.745], [6.602, 9.758, 5.858], [6.747, 0.809, 10.794], [1.216, 6.734, 6.305], [8.668, 1.893, 14.258], [3.896, 6.929, 14.202], [5.297, 8.696, 9.76], [2.69, 1.112, 6.462], [4.868, 7.138, 15.47], [1.616, 8.206, 14.375], [8.58, 9.844, 12.896], [5.83, 7.07, 9.918], [10.154, 1.49, 13.949], [8.066, 5.465, 8.896], [3.647, 2.294, 10.13], [7.676, 9.542, 14.154], [8.619, 6.443, 6.343], [5.19, 9.317, 8.23], [2.451, 5.576, 8.653], [8.099, 9.102, 6.009], [5.603, 3.738, 21.071], [4.133, 7.238, 22.459], [2.838, 1.992, 22.834], [6.82, 7.258, 17.395], [5.28, 8.988, 22.884], [7.043, 5.474, 19.231], [9.715, 0.226, 17.221], [8.132, 3.74, 20.881], [6.969, 3.769, 17.274], [6.72, 5.488, 21.362], [1.469, 1.991, 21.359], [1.694, 1.976, 19.134], [4.166, 6.899, 16.926], [4.382, 3.867, 17.166], [1.47, 8.99, 21.356], [0.384, 5.343, 16.819], [10.531, 1.988, 22.885], [3.09, 0.215, 18.77], [6.986, 9.069, 19.203], [2.838, 8.993, 22.831], [2.836, 5.494, 22.833], [4.133, 0.238, 22.461], [8.436, 3.77, 18.712], [5.162, 2.135, 15.55], [3.015, 3.776, 18.747], [4.193, 8.825, 18.816], [9.734, 3.553, 17.06], [4.201, 2.026, 18.964], [5.729, 9.161, 17.564], [2.883, 7.24, 20.874], [1.74, 8.965, 19.248], [5.278, 5.488, 22.884], [0.285, 2.234, 12.597], [8.087, 5.491, 22.838], [0.774, 1.671, 15.112], [5.626, 2.025, 17.527], [0.353, 3.741, 21.072], [6.932, 0.304, 17.251], [0.354, 7.24, 21.071], [10.531, 8.99, 22.884], [9.384, 7.24, 22.464], [1.06, 2.701, 10.106], [7.0, 2.02, 19.192], [5.711, 5.411, 17.64], [9.524, 2.011, 18.994], [0.357, 9.043, 17.702], [4.132, 3.737, 22.462], [8.133, 0.24, 20.88], [9.539, 9.022, 19.212], [8.089, 1.992, 22.839], [8.134, 7.239, 20.88], [0.417, 1.906, 17.439], [1.737, 5.408, 19.176], [6.72, 1.99, 21.364], [1.734, 0.123, 17.265], [4.428, 0.234, 17.221], [4.275, 5.531, 19.057], [2.883, 0.24, 20.875], [5.605, 0.24, 21.072], [9.386, 0.238, 22.463], [0.354, 0.24, 21.068], [1.468, 5.491, 21.358], [2.914, 7.125, 18.731], [5.28, 1.989, 22.889], [6.721, 8.989, 21.361], [8.35, 0.309, 18.771], [5.607, 7.239, 21.071], [9.383, 3.739, 22.466], [8.089, 8.992, 22.837], [8.359, 7.306, 18.773], [2.88, 3.74, 20.878], [10.53, 5.49, 22.886], [5.881, 0.85, 13.957], [10.083, 10.409, 13.218], [8.094, 7.384, 15.222], [2.932, 9.861, 15.505], [2.192, 6.405, 12.561], [9.59, 5.705, 15.388], [2.467, 9.46, 12.228], [9.968, 1.057, 10.783], [3.096, 3.118, 14.947], [9.495, 5.631, 18.448], [5.985, 5.948, 15.308], [8.269, 3.76, 15.319], [1.384, 7.225, 17.326], [5.253, 5.349, 13.11], [1.884, 5.431, 15.058], [1.762, 3.613, 17.065]]}, "run_times": ["melt and quench of 2 cells with the learned potential PET-MAD, 64 runs (160 atoms): 2,275 to 6,032 s each on 4 vCPUs (AMD EPYC, Intel Xeon).", "r²SCAN relaxation, 125 runs (160 atoms): 146 to 963 s each on 16 vCPUs (AMD EPYC, Intel Xeon).", "HSE06 single point, 4 runs (160 atoms): 442 to 851 s each on 16 vCPUs (AMD EPYC, Intel Xeon)."]}